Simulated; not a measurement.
{"formula": "HfPdAl2", "space_group": "P4/mmm", "property": "Bader charges", "method": {"name": "r²SCAN, with Bader's analysis of the density", "program": "our DFT code", "known_error": "In our tests on over 100 crystals, our DFT code's and VASP's mean charges of an element differed by 0.01 e in the median, and by about 0.3 e at most, in perchlorates, where our DFT code's match a calculation with all the electrons."}, "notes": ["A Bader charge is not an oxidation state: in a salt it's usually smaller, and in an alloy it also counts how the atoms share the space.", "Our own script averages the atoms' charges, and gives any maximum of the density on a bond between two like atoms of a non-metal or metalloid to those atoms.", "Electrons between the atoms, as in an electride, count as an atom's unless the density has a maximum there.", "The values leave out spin–orbit coupling."], "structure": {"cell": {"a": 3.027, "c": 7.112}, "sites": [["Hf", "1a", 0, 0, 0], ["Pd", "1b", 0, 0, 0.5], ["Al", "2h", 0.5, 0.5, 0.2845]], "relaxed_in": "r²SCAN", "starting_structure": "a calculated one from the Alexandria database"}, "values": {"mean_charges_e": {"Hf": 0.63, "Pd": -1.98, "Al": 0.68}, "mean_basin_volumes_Å3": {"Hf": 17.8, "Pd": 22.9, "Al": 12.2}}, "ground_state": {"method": "r²SCAN", "program": "our DFT code", "energy_above_hull_meV_per_atom": 53, "magnetic_order": "none"}, "run_times": {"this_property": ["Our DFT code, r²SCAN single point with Bader charges (4 atoms, 3,240 k-points): 24 s on 4 vCPUs (AMD EPYC)."]}}